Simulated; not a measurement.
{"formula": "MoRh6Pt2", "space_group": "C2/m", "property": "electric field gradients and quadrupole couplings", "method": {"name": "r²SCAN", "program": "dft", "known_error": "These runs use's own PAW data, which differ from the ground state's."}, "notes": ["The gradients are for atoms at rest. Vzz is the tensor's principal value of largest size. A coupling is the size of eQVzz/h, for the isotope's tabulated quadrupole moment Q (Stone, IAEA, INDC(NDS)-0833, 2021). A site's number counts its element's sites in the structure's order.", "Spin–orbit coupling is left out, which can move the gradients at and beside Pt. In our tests it moved some heavy elements' by next to nothing, and Bi's in Bi₂Se₃ by over half.", "We haven't compared a gradient at Pt with measurement, so the known error doesn't cover it."], "caution": "Some of these results are doubtful; see the notes after them.", "values": {"sites": {"Mo": {"Vzz_1e21_V_per_m2": 1.77, "asymmetry": 0.43, "isotope": "95Mo", "quadrupole_coupling_size_MHz": 0.94, "highest_NQR_line_MHz": 0.272}, "Rh1": {"Vzz_1e21_V_per_m2": -0.8, "asymmetry": 0.21}, "Rh2": {"Vzz_1e21_V_per_m2": -0.64, "asymmetry": 0.71}, "Rh3": {"Vzz_1e21_V_per_m2": 0.69, "asymmetry": 0.6}, "Pt": {"Vzz_1e21_V_per_m2": -2.22, "asymmetry": 0.14, "Vzz_axis": "at 32° to its shortest bond (to Rh)"}}}, "structure": {"cell": {"a": 8.585, "b": 3.85, "c": 8.138, "beta": 108.11}, "sites": [["Mo", "2a", 0, 0, 0], ["Rh", "4i", 0.0008, 0, 0.3302], ["Rh", "4i", 0.335, 0, 0.1107], ["Rh", "4i", 0.3382, 0, 0.4485], ["Pt", "4i", 0.3353, 0, 0.7786]], "relaxed_in": "r²SCAN", "starting_structure": "a calculated one from the Alexandria database"}, "ground_state": {"method": "r²SCAN", "program": "dft", "energy_above_hull_meV_per_atom": 43, "magnetic_order": "none"}, "notes_on_the_results": {"notes": ["By Löwdin's projections in the DFT code, Pt's d orbitals hold 8.83 electrons, and dxy + dx²−y² − (dxz + dyz)/2 − dz² is +0.01, with z along the axis of Vzz. These counts move charge from anions to cations, so they compare only between sites with like neighbours, and to about 0.03 electron. A positive imbalance makes Vzz more positive, but uneven p orbitals, which aren't counted, often outweigh it.", "The gradient at Pt is what is left of large parts that cancel.", "At Mo, Rh1, Rh2 and Rh3, a coarser mesh of k-points may change the gradient by up to a quarter, or by 0.04 × 10²¹ V/m² where it is small.", "The remaining notes are on the crystal's structure and ground state.", "The crystal lies 43 meV per atom above another structure of this formula, one from our own calculations in space group Fmm2."]}, "run_times": {"this_property": ["r²SCAN single point with electric field gradients (9 atoms, 3,456 k-points): 60 s on 16 vCPUs (Intel Xeon).", "r²SCAN single point with electric field gradients on a coarser k-mesh as a check (9 atoms, 1,512 k-points): 99 s on 4 vCPUs (Intel Xeon).", "r²SCAN single point (9 atoms, 675 k-points): 16 s on 16 vCPUs (AMD EPYC).", "Together these used 27 vCPU-minutes."]}}